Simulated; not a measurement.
{"formula": "CsNaTiS3", "space_group": "C2/c", "property": "refractive index and optical absorption", "method": {"name": "r²SCAN+rVV10 by independent particles, moved to HSE06's gap, without excitons, local fields, phonons or spin–orbit coupling", "program": "dft", "known_error": "In our tests on 54 crystals with direct gaps over 1.2 eV, it missed the refractive index measured below the gap by 3% on average, while Abbe numbers were about a quarter too high, and absorption near the edge was often only half the measured."}, "notes": ["The onsets share the error of HSE06's gap. In our tests on 150 semiconductors to which it gave 1 to 4 eV, HSE06 missed the measured gap by 0.3 eV on average, and was up to about 1 eV too narrow in ionic ones.", "The remaining notes are on the crystal's structure and ground state.", "The gap in r²SCAN+rVV10 is typically 20 to 30% too narrow, by our tests."], "values": {"refractive_index_at_long_wavelengths": 2.28, "electronic_permittivity": 5.18, "refractive_index_at_589_nm": 2.54, "refractive_index_at_589_nm_by_polarisation": {"along a": 2.37, "along b": 2.44, "perpendicular to the ab plane": 2.79}, "birefringence_at_long_wavelengths": 0.223, "birefringence_at_589_nm": 0.426, "abbe_number": null, "onset_of_direct_absorption_at_1_per_μm_eV": 2.33, "onset_above_band_gap_eV": 0.0, "onset_of_direct_absorption_at_10_per_μm_eV": 2.78, "direct_absorption_at_589_nm_per_μm": 0, "efficiency_of_an_ideal_solar_cell_0.5_μm_thick_by_direct_absorption_percent": 15.7}, "structure": {"cell": {"a": 7.133, "b": 13.067, "c": 6.745, "beta": 95.74}, "sites": [["Cs", "4e", 0, 0.2389, 0.25], ["Na", "4e", 0, 0.9273, 0.25], ["Ti", "4e", 0, 0.5509, 0.25], ["S", "4e", 0, 0.7187, 0.25], ["S", "8f", 0.2218, 0.479, 0.4977]], "relaxed_in": "r²SCAN+rVV10", "starting_structure": "a calculated one, made by putting other elements into a structure from the Materials Project or the Crystallography Open Database and relaxing it with the learned potential PET-OMat"}, "ground_state": {"method": "r²SCAN+rVV10", "program": "dft", "energy_above_hull_meV_per_atom": 4, "magnetic_order": "none"}, "notes_on_the_results": {"notes": ["Every transition is moved up by 0.73 eV, which makes the least direct gap 2.33 eV, as in HSE06. That is also its band gap.", "The transition across r²SCAN+rVV10's least direct gap, at Γ, is weak: its Kane energy 2|p|²/m is 0.88 eV, as a mean over polarisations. The first transition at that point whose mean Kane energy is 1 eV or more lies 1.44 eV higher.", "Some polarisation reaches 1 per μm at 2.33 eV, and at 2.86 eV all of them do, a spread of 0.53 eV. The first polarisation lies at 36° from c and the last along b, 90° apart.", "Up to 9 eV, the mean ε₂, smoothed by 0.1 eV, has 5 peaks, of which the lowest in energy and the most prominent are 2.6 at 2.9 eV, 5.8 at 3.6 eV, 5.6 at 5.2 eV and 4.4 at 7.1 eV.", "The mean index rises by 0.2431 from 656 to 486 nm, for an Abbe number of 6.3, which doesn't count, since the crystal absorbs at or near those wavelengths.", "Sunlight (AM1.5G) offers 8.5 mA/cm² above the band gap of 2.33 eV, of which a film 500 nm thick on a mirror, with no reflection at its front, absorbs 8.4. With only the radiative loss of a perfect absorber with that gap, a film's efficiency would be 15.7%."]}, "run_times": {"this_property": ["HSE06 single point with band energies (12 atoms, 32 k-points, bands at 5 k-points): 16 s on 16 vCPUs (AMD EPYC).", "r²SCAN+rVV10 single point with independent-particle optics (12 atoms, 64 k-points, 115 bands, k·p interpolation between the k-points): 40 s on 4 vCPUs (AMD EPYC).", "r²SCAN+rVV10 single point with independent-particle optics (12 atoms, 64 k-points, 1 k-point for the optics, 32 empty bands): 22 s on 4 vCPUs (AMD EPYC).", "Together these used 8.4 vCPU-minutes."]}}